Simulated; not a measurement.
{"formula": "CaCu3Ga2", "space_group": "Cmcm", "property": "orbital make-up of the electronic states", "method": {"name": "r²SCAN, with Löwdin's projections of the states", "program": "our DFT code", "known_error": "In our tests on 61 crystals, our DFT code and VASP agreed within 0.05 eV on a centre and 1 point on a share nine times in ten, but another choice of orbitals often changes a share by 10 to 60% of itself, and typically moves a centre by 0.1 eV, or by 0.3 for an early metal's d and 0.7 for a metal's p."}, "notes": ["Our DFT code projects the states on free atoms' orbitals, made orthogonal by Löwdin's method, and our own script averages over energy, so counts and shares are approximate.", "A shell's centre is the mean energy of the middle 80% of its filled states, over all its element's atoms, and its marks are the means around their 10% and 90% points. Its count includes its share of the bonds, so a formally empty shell has one too.", "Energies are from the Fermi level, and states are counted down to −12 eV, or −17 for Ga 4s and Ga 4p. A shell may have gaps between its marks, so its centre is a mean and needn't be a level. Weight in a distant band can pull a mark far out, and the centre too.", "Densities of states are of both spins, and are converged to about 5%, except beside narrow peaks and in dips. Those at the Fermi level are averaged over about 0.1 eV, so beside a steep edge they take in its tail.", "The rest of the states lies in shells that aren't named, such as most elements' outer s, or in no orbital, as between the atoms. Most metals' empty p shells aren't projected on, so their neighbours' counts and shares take in part of that weight.", "The empty d shell of Ca is projected on for the shares, and not for the counts.", "The d shell of Ca is wide enough to take in part of the neighbours' states, so its weight at the Fermi level can be too high."], "caution": "The crystal's structure or ground state is in some doubt; see the notes after the results.", "structure": {"cell": {"a": 9.641, "b": 8.124, "c": 5.101}, "sites": [["Ca", "4c", 0, 0.1861, 0.25], ["Cu", "4c", 0, 0.5656, 0.25], ["Cu", "8g", 0.1892, 0.7679, 0.25], ["Ga", "8e", 0.2816, 0, 0]], "relaxed_in": "r²SCAN", "starting_structure": "a calculated one from the Alexandria database"}, "values": {"filled_shells": {"Cu 3d": {"electrons_per_atom": 9.7, "centre_eV": -3.35, "lower_mark_eV": -4.2, "upper_mark_eV": -2.4}, "Ga 4s": {"electrons_per_atom": 1.2, "centre_eV": -7.17, "lower_mark_eV": -10.0, "upper_mark_eV": -2.1}, "Ga 4p": {"electrons_per_atom": 2.9, "centre_eV": -3.43, "lower_mark_eV": -7.4, "upper_mark_eV": -0.6}}, "states_at_the_fermi_level_per_eV_per_atom": 0.34, "mean_states_per_eV_per_atom_in_ranges_from_the_fermi_level": {"−1.5 to 0 eV": 0.35, "−0.3 to 0 eV": 0.37, "0 to 0.3 eV": 0.37, "0 to 1.5 eV": 0.32}, "shares_at_the_fermi_level_percent": {"Ga 4p": 36, "Ca 3d": 21, "Cu 3d": 13, "Ga 4s": 4, "the rest": 25}, "states_at_the_fermi_level_per_eV_per_atom_of_its_element": {"Ca 3d": 0.44, "Cu 3d": 0.089, "Ga 4s": 0.045, "Ga 4p": 0.37}}, "ground_state": {"method": "r²SCAN", "program": "our DFT code", "energy_above_hull_meV_per_atom": 45, "magnetic_order": "none"}, "notes_on_the_results": {"notes": ["Within 1.5 eV of the Fermi level the density of states, per eV and atom and averaged over about 0.1 eV, is highest (0.46) at −1.15 eV. Within 1.5 eV of the Fermi level it is lowest (0.21) at the upper end of that range.", "The remaining notes are on the crystal's structure and ground state.", "Another structure of this formula, one from Alexandria in space group P6/mmm, lies 28 meV per atom below the crystal."]}, "run_times": {"this_property": ["Our DFT code, r²SCAN single point with density of states, 2 runs (12 atoms, 252 k-points, 1,573-point k-mesh for the density of states): 51 to 73 s each on 16 vCPUs (Intel Xeon).", "Of these, the runs added for the analysis of the shells (methods run: r²SCAN) used 14 vCPU-minutes.", "Of these, the runs added for the analysis of the Fermi level (methods run: r²SCAN) used 19 vCPU-minutes.", "A calculation may also rest on runs that weren't added for it."]}}